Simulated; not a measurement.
{"material": "TiN(001) on Nb₂C(01−11) (anti-CdI₂ structure)", "family": "metal films on conducting carbides and nitrides", "design": {"metal": "TiN(001)", "substrate": "Nb2C(01-11)"}, "interface": "TiN(001) on Nb₂C(01−11) (anti-CdI₂ structure)", "metal_structure": "rock salt", "model": "A clean film on a clean face, at 0 K. It is strained to a common cell with at least six of its atoms to a layer, and never to a smaller one or a multiple of that, even where the two lattices match, so it usually meets the face at many different sites. The work of adhesion is the work to part them, or twice the metal's surface energy if that is less. The contact angle follows from it by the Young–Dupré equation.", "method": "r²SCAN+rVV10 with PAW at 450 eV, in the DFT code. The learned potential PET-MAD searched for the face's reconstruction and the film's placing, and DFT relaxed the lowest that it found, with the ceramic's lower half held and the film's outer layers rigid. There is no dipole correction. Each material's crystal and surface energy, and an insulator's band edges, were calculated once beforehand, and aren't among this design's timed runs.", "check_against_measurements": {"summary": "The work of adhesion was compared with published wetting, mostly read at second hand (Samsonov 1980, Xiao 1996, Nicholas 1998, Frage 2002, and others). Nearly all is of liquid drops, whose works were divided by 0.78, the median ratio of the liquids' measured tensions to the calculated surface energies. Only six pairs on these crystals were scored, too few for a verdict. Changes between Ag, Cu, Co and Ni on TiN were 0.89 J/m² off, against 1.68 for predicting none. The one change of substrate was 2.7 J/m² off, against a single doubtful angle for Co on ZrN, so the least change is supported only for a change of metal. On TiN and TiC, Ag, Cu, Co and Sn came out 0.5 to 1.2 J/m² too high. Pairs that reacted in the laboratory or were disputed were left out, though some are allowed here, such as Co on TiC. The angle was not scored, and the height is unchecked. Those six are all on the rock salt structure. Two that were found later, Cu on Mo₂C and Ag on Ti₂SnC, were missed by 0.1 and 0.2 J/m². The second was calculated to wet fully, so its value is just twice silver's surface energy. The other structures are unchecked, as are films of Sb, Bi and compounds.", "properties": {"work of adhesion": {"bar": "missed, with an error in a change of 1.30 J/m² where at most 0.45 was allowed, on 4 independent changes where 8 were needed", "least_change_taken_as_resolved": "1.5 J/m²"}}}, "warnings": ["The film is perfectly ordered, and none of its elements is let gather at a face. Its contact angle is only formal."], "work_of_adhesion_J_per_m2": 3.01, "work_to_part_J_per_m2": 3.01, "work_to_part_before_sides_relax_J_per_m2": 3.78, "work_to_part_by_PET_MAD_J_per_m2": 2.16, "given_back_as_sides_relax_J_per_m2": {"film": 0.5, "ceramic": 0.26}, "contact_angle_degrees": 46, "metal_surface_energy_J_per_m2": 1.78, "ceramic_surface_energy_mean_of_both_faces_J_per_m2": 2.74, "first_layer_above_highest_ceramic_atom_angstrom": 2.07, "first_layer_to_nearest_ceramic_atom": {"N–Nb": {"least_angstrom": 2.2, "mean_angstrom": 2.4, "film_atoms": 6, "film_atoms_near_the_least": 5, "near_means_within_angstrom": 0.35}, "N–C": {"least_angstrom": 2.82, "mean_angstrom": 3.04, "film_atoms": 6, "film_atoms_near_the_least": 4, "near_means_within_angstrom": 0.35}, "Ti–Nb": {"least_angstrom": 2.63, "mean_angstrom": 2.82, "film_atoms": 6, "film_atoms_near_the_least": 6, "near_means_within_angstrom": 0.35}, "Ti–C": {"least_angstrom": 2.19, "mean_angstrom": 2.85, "film_atoms": 6, "film_atoms_near_the_least": 3, "near_means_within_angstrom": 0.35}}, "in_the_top_angstrom_of_a_cell_of_the_bare_face": "1 C and 2 Nb", "area_angstrom2": 53.1, "film_principal_strains": [0.0239, -0.0315], "angle_as_laid_between_film_shortest_in_plane_bond_and_face_shortest_repeat_degrees": 27.4, "k_mesh": [5, 3, 1], "crystals": ["Nb₂C is indexed in P-3m1, with a = 3.127 Å, c = 4.972 Å, as DFT relaxed it. It started from the Materials Project's entry mp-2318, which PET-MAD relaxed first."], "structure_relaxed_by_PET_MAD": {"cell_angstrom": [[1.563, 5.661, 0.0], [-9.381, 0.0, 0.0], [0.0, 0.0, 26.915]], "elements": ["Nb", "Nb", "Nb", "C", "C", "C", "Nb", "Nb", "Nb", "Nb", "Nb", "Nb", "C", "C", "C", "Nb", "Nb", "Nb", "Nb", "Nb", "Nb", "C", "C", "C", "Nb", "Nb", "Nb", "Nb", "Nb", "Nb", "C", "C", "C", "Nb", "Nb", "Nb", "Ti", "Ti", "Ti", "Ti", "Ti", "Ti", "N", "N", "N", "N", "N", "N", "Ti", "Ti", "Ti", "Ti", "Ti", "Ti", "N", "N", "N", "N", "N", "N", "Ti", "Ti", "Ti", "Ti", "Ti", "Ti", "N", "N", "N", "N", "N", "N", "Ti", "Ti", "Ti", "Ti", "Ti", "Ti", "N", "N", "N", "N", "N", "N"], "positions_angstrom": [[-4.691, 1.067, 5.521], [-1.564, 1.067, 5.521], [-7.818, 1.067, 5.521], [-6.254, 2.538, 5.5], [-3.127, 2.538, 5.5], [-0.0, 2.538, 5.5], [-4.69, 4.019, 5.826], [-1.563, 4.019, 5.826], [-7.817, 4.019, 5.826], [-6.254, 2.35, 7.8], [-3.126, 2.35, 7.8], [0.0, 2.35, 7.8], [-4.69, 3.886, 7.972], [-1.563, 3.886, 7.972], [-7.817, 3.886, 7.972], [-6.254, 5.413, 8.168], [-3.127, 5.413, 8.168], [0.0, 5.413, 8.168], [-4.699, 3.654, 10.163], [-1.589, 3.627, 10.148], [-7.793, 3.664, 10.138], [-6.247, 5.193, 10.371], [-3.13, 5.143, 10.378], [0.01, 5.15, 10.349], [-6.226, 1.028, 10.514], [-3.123, 0.988, 10.539], [0.004, 1.05, 10.553], [-6.266, 5.114, 12.598], [-3.251, 4.912, 12.643], [-0.036, 4.861, 12.484], [-6.21, 0.902, 12.73], [-3.077, 0.666, 12.72], [0.09, 0.913, 12.762], [-4.517, 2.238, 12.863], [-1.489, 2.221, 12.932], [-7.618, 2.476, 12.846], [0.324, 1.825, 15.134], [-2.621, 3.061, 15.182], [-5.437, 3.811, 15.07], [1.146, 4.679, 15.068], [-3.254, 0.191, 14.884], [-6.204, 0.947, 14.941], [-1.516, 1.104, 15.105], [-4.392, 1.99, 15.048], [2.111, 2.809, 15.059], [-0.73, 3.85, 14.858], [-3.549, 4.851, 15.02], [1.378, -0.033, 15.052], [1.364, 0.031, 17.2], [-1.516, 1.024, 17.19], [-4.38, 1.962, 17.188], [2.133, 2.878, 17.18], [-0.72, 3.853, 17.178], [-3.58, 4.801, 17.189], [0.321, 1.939, 17.191], [-2.549, 2.91, 17.209], [-5.415, 3.83, 17.169], [1.093, 4.772, 17.156], [-3.323, 0.079, 17.127], [-6.195, 0.998, 17.135], [0.319, 1.949, 19.302], [-2.547, 2.893, 19.302], [-5.414, 3.836, 19.302], [1.101, 4.78, 19.302], [-3.329, 0.062, 19.302], [-6.195, 1.006, 19.302], [-1.505, 1.006, 19.303], [-4.371, 1.949, 19.303], [2.143, 2.893, 19.303], [-0.723, 3.836, 19.303], [-3.59, 4.78, 19.303], [1.362, 0.062, 19.303], [1.362, 0.062, 21.415], [-1.505, 1.006, 21.415], [-4.371, 1.949, 21.415], [2.143, 2.893, 21.415], [-0.723, 3.836, 21.415], [-3.59, 4.78, 21.415], [0.319, 1.949, 21.415], [-2.547, 2.893, 21.415], [-5.414, 3.836, 21.415], [1.101, 4.78, 21.415], [-3.329, 0.062, 21.415], [-6.195, 1.006, 21.415]]}, "structure_relaxed_by_DFT": {"cell_angstrom": [[1.563, 5.661, 0.0], [-9.381, 0.0, 0.0], [0.0, 0.0, 26.915]], "elements": ["Nb", "Nb", "Nb", "C", "C", "C", "Nb", "Nb", "Nb", "Nb", "Nb", "Nb", "C", "C", "C", "Nb", "Nb", "Nb", "Nb", "Nb", "Nb", "C", "C", "C", "Nb", "Nb", "Nb", "Nb", "Nb", "Nb", "C", "C", "C", "Nb", "Nb", "Nb", "Ti", "Ti", "Ti", "Ti", "Ti", "Ti", "N", "N", "N", "N", "N", "N", "Ti", "Ti", "Ti", "Ti", "Ti", "Ti", "N", "N", "N", "N", "N", "N", "Ti", "Ti", "Ti", "Ti", "Ti", "Ti", "N", "N", "N", "N", "N", "N", "Ti", "Ti", "Ti", "Ti", "Ti", "Ti", "N", "N", "N", "N", "N", "N"], "positions_angstrom": [[-4.691, 1.067, 5.521], [-1.564, 1.067, 5.521], [-7.818, 1.067, 5.521], [-6.254, 2.538, 5.5], [-3.127, 2.538, 5.5], [-0.0, 2.538, 5.5], [-4.69, 4.019, 5.826], [-1.563, 4.019, 5.826], [-7.817, 4.019, 5.826], [-6.254, 2.35, 7.8], [-3.126, 2.35, 7.8], [0.0, 2.35, 7.8], [-4.69, 3.886, 7.972], [-1.563, 3.886, 7.972], [-7.817, 3.886, 7.972], [-6.254, 5.413, 8.168], [-3.127, 5.413, 8.168], [0.0, 5.413, 8.168], [-4.698, 3.683, 10.166], [-1.585, 3.653, 10.152], [-7.792, 3.695, 10.139], [-6.243, 5.226, 10.351], [-3.124, 5.18, 10.357], [0.019, 5.195, 10.326], [-6.22, 1.073, 10.526], [-3.118, 1.026, 10.551], [0.011, 1.092, 10.541], [-6.272, 5.152, 12.553], [-3.237, 4.95, 12.607], [-0.02, 4.917, 12.446], [-6.209, 0.934, 12.719], [-3.086, 0.712, 12.717], [0.083, 0.948, 12.717], [-4.525, 2.302, 12.844], [-1.473, 2.278, 12.938], [-7.627, 2.52, 12.834], [0.338, 1.791, 15.096], [-2.653, 3.106, 15.143], [-5.472, 3.857, 15.027], [1.126, 4.694, 15.035], [-3.273, 0.237, 14.869], [-6.208, 0.97, 14.913], [-1.529, 1.143, 15.067], [-4.408, 2.038, 15.029], [2.089, 2.844, 15.03], [-0.761, 3.869, 14.82], [-3.558, 4.875, 14.989], [1.36, -0.018, 15.035], [1.359, 0.043, 17.157], [-1.528, 1.035, 17.123], [-4.391, 1.964, 17.13], [2.128, 2.87, 17.116], [-0.745, 3.886, 17.098], [-3.599, 4.84, 17.153], [0.304, 1.956, 17.146], [-2.568, 2.931, 17.165], [-5.423, 3.842, 17.127], [1.087, 4.775, 17.113], [-3.339, 0.1, 17.103], [-6.212, 1.017, 17.112], [0.309, 1.96, 19.254], [-2.558, 2.904, 19.254], [-5.424, 3.847, 19.254], [1.09, 4.791, 19.254], [-3.339, 0.073, 19.254], [-6.206, 1.017, 19.254], [-1.515, 1.017, 19.254], [-4.382, 1.96, 19.254], [2.133, 2.904, 19.254], [-0.734, 3.847, 19.254], [-3.6, 4.791, 19.254], [1.351, 0.073, 19.254], [1.351, 0.073, 21.366], [-1.515, 1.017, 21.366], [-4.382, 1.96, 21.366], [2.133, 2.904, 21.366], [-0.734, 3.847, 21.366], [-3.6, 4.791, 21.366], [0.309, 1.96, 21.366], [-2.558, 2.904, 21.366], [-5.424, 3.847, 21.366], [1.09, 4.791, 21.366], [-3.339, 0.073, 21.366], [-6.206, 1.017, 21.366]]}, "run_times": ["search of a film's placings with PET-MAD (84 atoms): 54 s on 16 vCPUs (AMD EPYC).", "r²SCAN+rVV10 relaxation of a slab, 5 runs (36 to 84 atoms): 37 to 271 s each on 16 vCPUs (AMD EPYC, Intel Xeon)."]}